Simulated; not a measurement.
{"formula": "Pt3Te4", "space_group": "R-3m", "property": "dilute substitutional solute", "of": {"solute": "Fe"}, "method": {"name": "r²SCAN+rVV10 supercell, relaxed in a fixed cell and corrected for its strain", "program": "dft", "known_error": "In pure non-magnetic metals, plain r²SCAN missed 22 measured heats of solution by 0.13 eV on average and up to 0.5, 32 changes of volume by 0.6 Å³ and up to 3.8, with transition metals' the worst, and 18 bindings with a vacancy by 0.07 eV and up to 0.2, and all three heats at saturation were 0.3 to 0.7 eV too high; no compound was checked."}, "notes": ["One atom of Fe took the place of one of Pt or Te in a supercell of 49 atoms that repeats every 10.6 Å, and the atoms were relaxed in the fixed cell. Each of four unlike sites was calculated.", "An element's sites are numbered in the order in which the structure lists them.", "The values leave out spin–orbit coupling."], "structure": {"cell": {"a": 3.996, "c": 35.965}, "sites": [["Pt", "3a", 0, 0, 0], ["Pt", "6c", 0, 0, 0.1464], ["Te", "6c", 0, 0, 0.2949], ["Te", "6c", 0, 0, 0.4459]], "relaxed_in": "r²SCAN+rVV10", "starting_structure": "a measured one from the Crystallography Open Database"}, "values": {"replaces": "Pt", "site": ["Pt", "6c", 0, 0, 0.1464], "heat_of_solution_from_its_element_eV": 0.81, "chemical_potential_of_the_replaced_atom_for_that_heat_from_its_element_eV": -0.25, "heat_of_solution_at_saturation_eV": 1.23, "change_of_volume_Å3_per_solute_atom": -0.8, "solute_moment_μB": 3.0}, "ground_state": {"method": "r²SCAN+rVV10", "program": "dft", "energy_above_hull_meV_per_atom": 0, "magnetic_order": "none"}, "notes_on_the_results": {"notes": ["Its heat of solution on Pt2 is 0.81 eV, counted from ferromagnetic bcc Fe (space group Im-3m). That is for the growth of the host that favours the solute most, with a chemical potential, counted from the element at 0 K, of −0.25 eV for Pt, in equilibrium with solid Pt₂Te₃ from the Materials Project. The heat would be 1.15 eV on Pt1, 1.48 eV on Te1 and 1.50 eV on Te2, in the growth that favours each. So those differences needn't be site preferences. The Fe prefers the site of Pt2 to that of Te1 by 0.79 eV where the host is grown poorest in Pt, and the site of Pt2 to that of Te1 by 0.51 eV where it is poorest in Te. At saturation the heat on Pt2 is 1.23 eV, with chemical potentials, counted from the elements at 0 K, of −0.42 eV for Fe and −0.25 eV for Pt, in equilibrium with solid Pt₂Te₃ from the Materials Project and solid FePt from the Materials Project. The higher the heat at saturation, the less dissolves. r²SCAN puts the magnetic metal Fe too low in energy beside many of its compounds, so a heat that is counted from it may be some tenths of an eV too high, above all where the solute loses its moment.", "With the Fe on Pt2, relaxing moves the nearest atoms: 3 Te by 0.08 Å inwards; 3 Pt by 0.02 Å inwards. The Fe ends 0.29 Å off the site, and as nearest neighbours has 3 Pt at 2.57 Å and 3 Te at 2.68 Å. By the cell's stress and the host's bulk modulus, each atom of Fe would shrink the crystal by 0.8 Å³, or 4% of a mean atom's volume. The Fe has a moment of 3.04 μB. A real solute's may fluctuate or be screened, which this calculation can't show, and its size and heat depend on it. The cell has a net moment of 2.86 μB, along the solute's.", "On Pt1 the Fe would change the volume by −2.7 Å³, has a moment of 2.44 μB, and has 6 Te at 2.65 Å. On Te1 it would change the volume by −6.0 Å³, has a moment of 3.46 μB, and has 3 Pt at 2.56 Å. On Te2 it would change the volume by +2.2 Å³, ends 1.17 Å off the site, has a moment of 3.42 μB, and has 6 Pt at 2.44 to 2.70 Å and 1 Te at 2.77 Å.", "No site between the atoms was calculated. Each cell was relaxed again after the Fe had been pushed 0.3 Å off its place, so that no symmetry could hold it. That gained no more than 0.02 eV. A lower form may still have been missed. Zero-point motion and the entropy of vibrations are left out."]}, "run_times": {"this_property": ["Choice of a supercell: 4 s on 16 vCPUs (AMD EPYC).", "r²SCAN+rVV10 single point (7 atoms, 1,008 k-points): 28 s on 16 vCPUs (AMD EPYC).", "r²SCAN+rVV10 single point, 10 runs: from 37 s (7 atoms, 1,008 k-points) to 11 min (49 atoms, 144 k-points, spin-polarised) on 16 vCPUs (AMD EPYC), summing to 47 min.", "r²SCAN+rVV10 relaxation in a fixed cell, 16 runs (49 atoms, 18 k-points): from 45 s (4 steps) to 4.7 min (spin-polarised, 6 steps) on 16 vCPUs, summing to 39 min.", "Together these used 23 vCPU-hours.", "Its runs, timed or not, include those on the perfect crystal, but not any shared ones behind its elements' energies and its competing phases."]}}